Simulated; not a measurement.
{"formula": "Sc4W2In3C3", "space_group": "C2/c", "property": "Bader charges", "method": {"name": "r²SCAN, with Bader's analysis of the density", "program": "our DFT code", "known_error": "In our tests on over 100 crystals, our DFT code's and VASP's mean charges of an element differed by 0.01 e in the median, and by about 0.3 e at most, in perchlorates, where our DFT code's match a calculation with all the electrons."}, "notes": ["A Bader charge is not an oxidation state: in a salt it's usually smaller, and in an alloy it also counts how the atoms share the space.", "Our own script averages the atoms' charges, and gives any maximum of the density on a bond between two like atoms of a non-metal or metalloid to those atoms.", "Electrons between the atoms, as in an electride, count as an atom's unless the density has a maximum there.", "The values leave out spin–orbit coupling."], "values": {"mean_charges_e": {"Sc": 1.58, "W": 0.81, "In": -0.73, "C": -1.92}, "mean_basin_volumes_Å3": {"Sc": 10.6, "W": 17.5, "In": 26.9, "C": 13.6}}, "structure": {"cell": {"a": 9.76, "b": 5.676, "c": 14.745, "beta": 103.14}, "sites": [["Sc", "8f", 0.1125, 0.0716, 0.0865], ["Sc", "8f", 0.2151, 0.0903, 0.4134], ["W", "8f", 0.0647, 0.4118, 0.9303], ["In", "4e", 0, 0.8858, 0.25], ["In", "8f", 0.1516, 0.4311, 0.2475], ["C", "4c", 0.25, 0.25, 0], ["C", "8f", 0.0785, 0.2642, 0.4999]], "relaxed_in": "r²SCAN", "starting_structure": "a calculated one from the Open Quantum Materials Database"}, "ground_state": {"method": "r²SCAN", "program": "our DFT code", "energy_above_hull_meV_per_atom": 0, "magnetic_order": "none"}, "run_times": {"this_property": ["Our DFT code, r²SCAN single point with Bader charges (24 atoms, 243 k-points): 29 s on 16 vCPUs (AMD EPYC)."]}}